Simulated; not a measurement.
{"formula": "HfTiSnO6", "space_group": "P4_2nm", "property": "effective masses", "method": {"name": "r²SCAN without spin–orbit coupling or phonons, as the bare bands' conductivity masses, averaged over each edge's carriers at 300 K", "program": "The DFT code and BoltzTraP2 26.3.1", "known_error": "In our tests against HSE06 with spin–orbit coupling, r²SCAN's mean masses were 8% off for the electrons of 12 semiconductors and 13% off for the holes of nine, which were mostly too light."}, "notes": ["A carrier's mass is the harmonic mean over directions.", "The distance to the next band is the least at one k-point, among the states within 0.1 eV of the edge.", "The remaining notes are on the crystal's structure and ground state.", "The gap in r²SCAN is typically 20 to 30% too narrow, by our tests."], "values": {"electron_mass_mₑ": 1.4, "electron_masses_by_direction_mₑ": {"in the ab plane": 2.4, "along c": 0.73}, "electron_density_of_states_mass_mₑ": 1.5, "effective_density_of_conduction_states_at_300_K_per_cm3": 4.7e+19, "conduction_bottom_at": "Γ", "distance_to_the_next_conduction_band_eV": 0.59, "hole_mass_mₑ": 1.9, "hole_masses_by_direction_mₑ": {"in the ab plane": 1.8, "along c": 2.1}, "hole_density_of_states_mass_mₑ": 1.8, "effective_density_of_valence_states_at_300_K_per_cm3": 6.2e+19, "valence_top_at": "Γ", "distance_to_the_next_valence_band_eV": 0.29}, "structure": {"cell": {"a": 4.736, "c": 9.382}, "sites": [["Hf", "2a", 0, 0, 0], ["Ti", "2a", 0, 0, 0.3316], ["Sn", "2a", 0, 0, 0.6667], ["O", "4c", 0.1919, 0.1919, 0.1747], ["O", "4c", 0.1902, 0.1902, 0.4944], ["O", "4c", 0.2044, 0.2044, 0.8323]], "relaxed_in": "r²SCAN", "starting_structure": "a calculated one from the Alexandria database"}, "ground_state": {"method": "r²SCAN", "program": "dft", "energy_above_hull_meV_per_atom": 51, "magnetic_order": "none"}, "run_times": {"this_property": ["r²SCAN single point with band energies, 2 runs (18 atoms, 75 k-points): 15 s (bands at 9 k-points) and 25 s (bands at 40 k-points) on 4 vCPUs (AMD EPYC).", "r²SCAN single point with band energies, 4 runs (18 atoms, 75 k-points): from 19 s (bands at 92 k-points) to 29 s (bands at 320 k-points) on 16 vCPUs (AMD EPYC), summing to 98 s.", "BoltzTraP2, band interpolation and Boltzmann transport (18 atoms, 4 bands, 247 irreducible k-points): 12 s on 4 vCPUs (Intel Xeon).", "Together these used 30 vCPU-minutes."]}}